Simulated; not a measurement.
{"formula": "AsP5", "space_group": "Cm", "property": "point defect", "of": {"defect": "O on P's site", "site": ["P", "2a", 0.2589, 0, 0.1387]}, "method": {"name": "HSE06 supercell at one k-point, with the atoms held where r²SCAN+rVV10 left them after a search in PBEsol, and corrected for its size", "program": "VASP 6.6.1, with our DFT code for the band gap and the permittivities, our DFT code for the step to the valence-band top, and pydefect 0.10.1 for the correction", "known_error": "Twenty donors' levels were 0.13 eV from measured ones on average, but the eight deeper than 0.1 eV were 0.3 off and the worst 1.2. Any check of this hybrid's levels against measurement, here or in the notes, used r²SCAN's step from the supercell's highest filled level to the valence-band top. None was repeated with the hybrid's own step, which is used here. That step is calculated in our DFT code, and is taken to be the same in VASP."}, "notes": ["Only the nearest neighbours are listed, so longer bonds may be left out."], "caution": "Some of these results are doubtful; see the notes after them.", "structure": {"cell": {"a": 10.765, "b": 3.351, "c": 8.118, "beta": 121.87}, "sites": [["As", "2a", 0, 0, 0], ["P", "2a", 0.0369, 0, 0.4886], ["P", "2a", 0.2589, 0, 0.1387], ["P", "2a", 0.4263, 0, 0.7675], ["P", "2a", 0.6025, 0, 0.701], ["P", "2a", 0.7919, 0, 0.3449]], "relaxed_in": "r²SCAN+rVV10", "starting_structure": "a calculated one from the Alexandria database"}, "values": {"host_band_gap_eV": 0.77, "stable_charges": [0, -1], "further_charges_may_be_stable": true, "transition_levels": [{"charges": "0/-1", "above_valence_band_eV": 0.12, "below_conduction_band_eV": 0.65}]}, "ground_state": {"method": "r²SCAN+rVV10", "program": "our DFT code", "energy_above_hull_meV_per_atom": 30, "magnetic_order": "none"}, "notes_on_the_results": {"notes": ["Charges from +1 to −1 were calculated, in a supercell of 48 atoms whose images lie 10.5 Å apart. There, at one mean-value k-point, away from Γ, VASP relaxed ten defect structures with PBEsol, and then, with r²SCAN+rVV10, the best at each charge that the defect held. A relaxation stops, often at its first step in the second functional, once it is predicted to gain under 4 meV more in the first or 8 meV in the second, and that gain is counted. One that runs out of steps may have up to 50 meV left. The size correction (after Kumagai and Oba) uses a static permittivity of 8.3 to 12.9 by axis, from our DFT code's perturbation theory with r²SCAN. That functional gives this crystal a direct gap of only 0.41 eV, so the permittivity is a rough one, from a coarse k-mesh that avoids the points of high symmetry. Of three sites it is on the one that is lowest at a charge of +1, by 0.09 and 0.75 eV in PBEsol. Its other charges were started only there, and on another site its levels may differ. Of the five sites that P has, only three were calculated.", "VASP then ran HSE06 on two of the defect's structures and on the perfect cell, with the atoms held. Those are the states that were stable in r²SCAN or might become so, and the hybrid hasn't tested any other charge. The valence-band top is the perfect cell's highest level, moved by HSE06's own step from its k-point to the true top, and the gap of 0.8 eV is HSE06's by our DFT code. The step from the perfect cell's highest filled level to the valence-band top is 0.41 eV, by two HSE06 runs in our DFT code on r²SCAN+rVV10's structures: the perfect supercell at its one k-point, and the crystal's own cell on a k-mesh. Having only one k-point shifts that level, usually downwards through the exact exchange, and counting the step from it cancels that error.", "As the Fermi level rises through the gap, the defect's charge goes from 0 to −1. (0/−1) lies 0.12 eV above the valence-band top and 0.65 eV below the conduction-band bottom. No positive state was found to be stable in the gap.", "Counting from the valence-band top, the study from r²SCAN+rVV10's energies, in the same gap, has (0/−1) shallow, about 0.053 eV from the valence-band top by a hydrogen-like model. Not all of that study's levels are settled.", "At a charge of 0, with one unpaired electron and 50% of the atoms' spin on one P, it has 1 P at 1.66 Å and 1 As at 1.93 Å, where P had 2 P at 2.26 Å and 1 As at 2.39 Å (of which 1 P is now 3.01 Å away), and lies 0.7 Å off the site. At a charge of −1, it has 1 P at 1.65 Å and 1 As at 1.94 Å, where P had 2 P at 2.26 Å and 1 As at 2.39 Å (of which 1 P is now 3.11 Å away), and lies 0.7 Å off the site.", "The study in r²SCAN has this doubt. By a count of its electrons it could be a donor, but no run at a positive charge gave a state that is counted. r²SCAN's valence band lies above HSE06's, and may cover a donor level. So any level near that band may be wrong, and a positive charge may be stable.", "The remaining notes are on the crystal's structure and ground state.", "In r²SCAN+rVV10, a gap as narrow as this crystal's is often half the real one, or less."]}, "run_times": {"this_property": ["Our DFT code, r²SCAN single point, 2 runs (6 atoms): 6 s (81 k-points) and 12 s (300 k-points) on 4 vCPUs (AMD EPYC).", "Our DFT code, r²SCAN single point with band energies (6 atoms, 200 k-points, bands at 285 k-points): 12 s on 16 vCPUs (AMD EPYC).", "Our DFT code, r²SCAN single point with band energies (6 atoms, 200 k-points, bands at 16 k-points): 11 s on 4 vCPUs (AMD EPYC).", "Our DFT code, HSE06 single point with band energies (6 atoms, 135 k-points, bands at 5 k-points): 1.9 min on 16 vCPUs (Intel Xeon).", "Our DFT code, r²SCAN single point with band energies (6 atoms, 144 k-points, bands at 4 k-points): 5 s on 4 vCPUs (AMD EPYC).", "Our DFT code, r²SCAN DFPT permittivity and Born charges with their ground state (6 atoms, 81 k-points): 38 s on 16 vCPUs (AMD EPYC).", "Our DFT code, r²SCAN DFPT Γ-point phonons with their ground state (6 atoms, 81 k-points): 2.4 min on 16 vCPUs (AMD EPYC).", "pydefect, finite-size charge corrections, 10 runs: 2 to 3 s each on 4 vCPUs (AMD EPYC), summing to 27 s.", "Our DFT code, HSE06 single point of the perfect supercell for the step to the valence-band top (48 atoms, 1 k-point): 7 s on 16 vCPUs (Intel Xeon).", "Our DFT code, HSE06 single point with band edges for the step to the valence-band top (6 atoms, 160 k-points): 7 s on 16 vCPUs (Intel Xeon).", "Its runs, timed or not, include those on the perfect crystal, and the semilocal search for the defect's structures."]}}